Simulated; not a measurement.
{"step": "H2O2* → 2 OH*", "covered_by": "CO*, 8 in the cell, or 7.8 a nm²", "face": "Ir(111)", "about": "Part of a network of reactions for the thermal atomic layer deposition of Ir on itself. The slab was cut from the crystal at rev-vdW-DF2's lattice (a = 3.859 Å), and is 11.1 Å thick, with its lowest 67% of atoms held. In rev-vdW-DF2's tests of this slab with Cl, CO and an adatom, a finer k-mesh than the energies' moved an energy of adsorption by up to 0.02 eV (1.0%), a wider cell (where the site was the same) by 0.05 eV (2.3%), and more held layers by 0.06 eV (2.9%), where the percentages are of those energies' mean size.", "method": "Plane-wave PAW DFT in our DFT code. rev-vdW-DF2 made the structures and vibrations, from starts that learned potentials proposed, and r²SCAN+rVV10, optB88-vdW and RPBE are single points on those structures. optB88-vdW is close kin to rev-vdW-DF2, so their agreement shows little. RPBE has no dispersion, so it binds large fragments too weakly, to the slab and to each other. A star marks what is adsorbed. Energies are electronic, with no zero-point energy unless they say so. PET-MAD ran with D3 dispersion. The slab is Ir96, with its lowest 64 atoms held, in a cell of 1.03 nm² by 27.5 Å, with a dipole correction. Its k-mesh is 2×2 shifted for structures and 3×3 shifted for energies, which are extrapolated from a Gaussian smearing of 0.2 eV. Each energy had a search for lower electronic states. rev-vdW-DF2's also tested for a magnet, and the other methods have spin only where it found one. In a bond or a structure the slab's atoms are marked (s) and the layer's (l), and z is from the slab's highest atom under the layer alone. Atoms count as bonded within 1.22 times the sum of their covalent radii plus 0.1 Å, and hollows of different stacking aren't told apart. Wavenumbers are with the slab held still, so by the reduced mass the stretch of a bond to one of its atoms is too low, by up to about half where that atom is much the lighter. The layer is held still too, so the stretch of a heavy atom's bond to one of its light atoms can be several times too low. The layer's copies are spectators, and whatever the equation names is added to them. Every structure has that same count, which stay whole on the slab but are arranged anew, and its energy is taken against the layer alone, as its own search arranged it, which needn't be the lowest way. What is added can squeeze the spectators into the rest of a small cell, which can cost more than on a wide face at this coverage. Only a metal atom that is added, bare or in a complex, may bond to spectators, and not if one of its ligands is their like. Any other bond to one counts as another species, and so as another step. Whether such a layer would form, or last at a process's temperature, isn't tested here. Each reactant and product is at its lowest found, in a cell of its own with the whole layer.", "the_layer_alone_in_rev-vdW-DF2": {"copies_by_their_bonds": {"C to 1 Ir": 8}}, "search": "The learned potential PET-MAD began 18 scans and 40 guesses with the bonds half made, tried tops in 64 further arrangements of the spectators, and refined the lowest. DFT tried 3 of its lowest paths, and a lower one may exist. Moves between sites, of the spectators too, are taken to be faster than the step.", "known_errors": ["Against 15 barriers of small molecules on Ru, Rh, Ir and NiAl, derived from measurements (three are those of functionals that match molecular beams, one of them RPBE), the mean absolute error was 0.41 eV (46% of the mean size) in rev-vdW-DF2, 0.50 (55%) in r²SCAN+rVV10, 0.35 (39%) in optB88-vdW and 0.16 (18%) in RPBE. On average rev-vdW-DF2 put the 7 from the gas 0.56 eV (77%) too low, the 5 splittings on the surface 0.29 eV (31%) too low and the 3 recombinations 0.28 eV (22%) too high. In rev-vdW-DF2, 29 differences between them of over 0.2 eV (0.87 on average) were 58% off, and 86% had the right sign. So rev-vdW-DF2 missed our pass mark (0.2 eV and 25%, with differences under 50% off and 85% right in sign). RPBE met it. Trends between faces are barely tested. No measured case had a halogen, a precursor or a large ligand, or was on Mo or a silicide.", "That check is of clean faces. Among spectators only two values were checked, water's binding among O on Ru and CO's barrier to burning among O on Rh (with 0.44 of a layer, against the measured 0.5), and the mean absolute error was 0.18 eV (20% of the mean size) in rev-vdW-DF2, 0.33 (37%) in r²SCAN+rVV10, 0.18 (21%) in optB88-vdW and 0.27 (30%) in RPBE. These are too few for a pass.", "A lower arrangement may exist. A fragment that is no step's reactant has seldom had such a start.", "Of 161 random states and tops on covered faces, a search twice as long from another seed found one lower by over 0.1 eV for 29 (18%), by 1.12 eV at most, and only a higher one for 25. It found one for 1 of the 2 that had none.", "In 14 random cases with no spin in the narrower cells, VASP's r²SCAN+rVV10 gave the saddles' heights over their two ends within 0.008 eV of this program's on average (1.0% of their mean size), and 0.04 eV at worst."], "outcome": "The top is a saddle that was converged on DFT's forces, with a negative curvature along its mode. DFT relaxations from its two sides gave the structures before and after it. Those could stop at 0.05 eV/Å, so either may be a shelf and no true minimum.", "top_above_the_reactants_eV": {"covered": {"rev-vdW-DF2": 0.07, "r²SCAN+rVV10": 0.08, "optB88-vdW": 0.09, "RPBE": 0.19, "range": "0.12 eV, 112% of their mean size (0.02 eV without RPBE)"}, "clean": {"rev-vdW-DF2": 0.07, "r²SCAN+rVV10": 0.11, "optB88-vdW": 0.07, "RPBE": 0.14}}, "top_above_the_free_molecule_eV": {"covered": {"rev-vdW-DF2": -0.31, "r²SCAN+rVV10": -0.54, "optB88-vdW": -0.35, "RPBE": 0.7, "range": "1.24 eV, 261% of their mean size (0.23 eV without RPBE)", "signs": "differ, but only by RPBE's"}, "clean": {"rev-vdW-DF2": -0.59, "r²SCAN+rVV10": -0.73, "optB88-vdW": -0.6, "RPBE": 0.07}}, "top_above_the_products_eV": {"covered": {"rev-vdW-DF2": 2.23, "r²SCAN+rVV10": 2.41, "optB88-vdW": 2.25, "RPBE": 2.06, "range": "0.35 eV, 16% of their mean size (0.18 eV without RPBE)"}, "clean": {"rev-vdW-DF2": 2.45, "r²SCAN+rVV10": 2.7, "optB88-vdW": 2.44, "RPBE": 2.22}}, "reaction_energy_eV": {"covered": {"rev-vdW-DF2": -2.16, "r²SCAN+rVV10": -2.33, "optB88-vdW": -2.16, "RPBE": -1.87, "range": "0.46 eV, 22% of their mean size (0.17 eV without RPBE)", "signs": "agree"}, "clean": {"rev-vdW-DF2": -2.38, "r²SCAN+rVV10": -2.59, "optB88-vdW": -2.38, "RPBE": -2.07}}, "rise_of_the_top_from_the_clean_face_eV": {"rev-vdW-DF2": 0.27, "r²SCAN+rVV10": 0.2, "optB88-vdW": 0.24, "RPBE": 0.63, "range": "0.43 eV, 128% of their mean size (0.07 eV without RPBE)", "signs": "agree"}, "rates": {"about": "By transition-state theory, at kT/h over the highest in free energy of the top and the two sides, with no tunnelling, diffusion or count of equivalent paths. Where two fragments meet, a constant is per site, and is to be multiplied by both coverages. The adsorbate's atoms vibrate harmonically on a rigid slab, with imaginary modes and those under 50 cm⁻¹ raised to that, which understates the entropy of what is loosely bound. They leave out the layer's own vibrations and the entropy of its arrangements.", "°C": [200, 300, 400], "forward": {"rev-vdW-DF2_zero_point_change_to_the_top_eV": -0.05, "rev-vdW-DF2_prefactor_over_the_top_at_300_°C_per_s": "3.4e+12", "log10_rate_constant_per_s": {"rev-vdW-DF2": [12.3, 12.3, 12.4], "r²SCAN+rVV10": [12.1, 12.2, 12.3], "optB88-vdW": [12.0, 12.2, 12.2], "RPBE": [10.9, 11.2, 11.4], "range": [1.4, 1.1, 1.0], "range_without_RPBE": [0.3, 0.1, 0.2]}}, "backward": {"rev-vdW-DF2_zero_point_change_to_the_top_eV": 0.0, "rev-vdW-DF2_prefactor_over_the_top_at_300_°C_per_s": "1.3e+13", "log10_rate_constant_per_s": {"rev-vdW-DF2": [-10.6, -6.5, -3.6], "r²SCAN+rVV10": [-12.6, -8.1, -4.9], "optB88-vdW": [-10.9, -6.7, -3.7], "RPBE": [-8.9, -5.1, -2.4], "range": [3.7, 3.0, 2.5], "range_without_RPBE": [2.0, 1.6, 1.3]}}, "from_the_gas": {"about": "Of an ideal gas that is trapped at every collision, and then either leaves or takes this step, on 15 sites a nm². It assumes a free way to where the path begins, which may be a ready hole in the layer, so the real chance may be orders of magnitude lower.", "collisions_per_site_and_s_at_10_Pa": [14000.0, 13000.0, 12000.0], "log10_chance_per_collision_if_the_way_in_is_free": {"rev-vdW-DF2": [-0.7, -1.1, -1.3], "r²SCAN+rVV10": [0.0, 0.0, -0.2], "optB88-vdW": [-0.4, -0.7, -1.0], "RPBE": [-11.4, -9.9, -8.9], "range": [11.4, 9.9, 8.7], "range_without_RPBE": [0.7, 1.1, 1.1]}}}, "in_rev-vdW-DF2": {"apart": {"H2O2*": "no bond to the slab", "OH*": "O to 1 Ir"}, "along_the_path": {"before": {"eV_against_the_top_on_the_structures_mesh": -0.03, "parting_O1–O3_Å": 1.47, "bonded": "no bond to the slab"}, "top": {"eV_against_the_top_on_the_structures_mesh": 0.0, "parting_O1–O3_Å": 1.54, "bonded": "O to 1 Ir"}, "after": {"eV_against_the_top_on_the_structures_mesh": -2.36, "parting_O1–O3_Å": 2.54, "bonded": "O to 1 Ir (×2)"}}, "at_the_top": {"bonds_to_the_slab_Å": {"O1–Ir(s)": [2.27]}, "own_bonds_Å": {"O1–H2": 0.99, "O1–O3": 1.54, "O3–H4": 0.99}, "bader_charge_e": 0.03, "bader_charges_e": {"O1": -0.58, "H2": 0.59, "O3": -0.57, "H4": 0.59}, "work_function_eV": {"the_layer_alone": 6.23, "with_it": 5.83}, "wavenumbers_cm-1": "268i 80 128 143 238 413 459 542 1152 1280 3484 3488", "to_the_nearest_spectators_Å": ["H4–O(l) 2.20", "O1–C(l) 2.99", "O1–C(l) 3.04"], "structure_Å": "O1 0.00 0.00 2.02; H2 -0.90 -0.23 2.34; O3 0.68 -1.36 2.24; H4 1.45 -1.07 2.78; Ir(s) -0.15 0.39 -0.21; O(l) 3.60 -1.51 2.92; C(l) -1.70 2.45 1.80; C(l) 1.59 2.58 1.81"}}, "notes": ["H2O2* is bound differently on the clean face (O to 1 Ir), so the two faces' values are of unlike states.", "In RPBE the reactant lies above the free molecule at this structure, so barriers and rates from that state mean little there."], "doubts": ["The barrier to getting through the layer from the gas has no estimate here, and may be what limits this step."], "run_times": ["a search for a fragment's layers with the learned potential PET-MAD (136 atoms): 3,047 s on 16 vCPUs (AMD EPYC).", "anneals by molecular dynamics, and relaxations with a learned potential, and not DFT (112 atoms): 83 s on one shared H100.", "relaxations with a learned potential, and not DFT (112 atoms): 2 s on one shared H100.", "rev-vdW-DF2 relaxation of a slab in our DFT code, 5 runs (112 atoms): 79 to 109 s each on 16 vCPUs (AMD EPYC).", "rev-vdW-DF2 single point on a slab in our DFT code, with a search for lower electronic states, 3 runs (112 to 116 atoms): 47 to 728 s each on 16 vCPUs (AMD EPYC, Intel Xeon).", "a search for a fragment's poses with the learned potential PET-MAD (100 atoms): 318 s on 16 vCPUs (AMD EPYC).", "a search for a step's saddles with the learned potential PET-MAD, 2 runs (100 to 116 atoms): 1,523 to 3,202 s each on 16 vCPUs (AMD EPYC).", "a search for a fragment's poses among spectators with the learned potential PET-MAD (116 atoms): 565 s on 16 vCPUs (Intel Xeon).", "rev-vdW-DF2 search for a saddle and its ends in our DFT code, with the learned potential PET-MAD choosing the steps (116 atoms): 1,381 s on 16 vCPUs (AMD EPYC).", "r²SCAN+rVV10 single point on a slab in our DFT code, with a search for lower electronic states, 2 runs (112 to 116 atoms): 308 to 358 s each on 16 vCPUs (AMD EPYC).", "optB88-vdW single point on a slab in our DFT code, with a search for lower electronic states, 2 runs (112 to 116 atoms): 72 to 95 s each on 16 vCPUs (AMD EPYC).", "RPBE single point on a slab in our DFT code, with a search for lower electronic states, 2 runs (112 to 116 atoms): 49 to 227 s each on 16 vCPUs (AMD EPYC, Intel Xeon).", "rev-vdW-DF2 force constants of an adsorbate by finite differences in our DFT code (116 atoms): 812 s on 16 vCPUs (Intel Xeon)."]}